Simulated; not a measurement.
{"formula": "Ag2CO3", "space_group": "P31c", "property": "spin–orbit splittings at the band edges", "method": {"name": "r²SCAN with spin–orbit coupling", "program": "dft", "known_error": "In our tests on 11 semiconductors with no atom heavier than tellurium, r²SCAN's split-off energies were typically 5% under the measured ones (in Carrier and Wei, arXiv:cond-mat/0403409), while its gaps are usually too narrow, and its spin splittings have had only one test against measurement (Sakano et al., arXiv:1205.3005)."}, "notes": ["The bands, and so the gap, were made self-consistent with spin–orbit coupling, with no atom moved.", "The remaining notes are on the crystal's structure and ground state.", "A real form can lie above another if it is made at high pressure or temperature. DFT can also misrank two forms, as r²SCAN puts rutile above anatase, and hcp Co above bcc.", "r²SCAN puts Cu's and Ag's filled d levels too high, so such a compound's gap is typically 0.8 to 1.5 eV too narrow, and can close."], "values": {"r²SCAN_gap_without_the_coupling_eV": 1.16, "r²SCAN_gap_with_the_coupling_eV": 1.15, "valence_top_at": "Γ", "conduction_bottom_at": "Γ", "valence_spin_splitting_meV": 0, "valence_spin_splitting_coefficient_α_eV_Å": "under 0.05", "conduction_spin_splitting_meV": 0, "conduction_spin_splitting_coefficient_α_eV_Å": "under 0.05"}, "measured": ["Measured on Ag2CO3 (monoclinic, P21/m): band gap 2.5 eV.", "Measured on Ag2CO3 (monoclinic, P21/m): band gap 2.36 eV (powder, UV-vis diffuse reflectance)."], "structure": {"cell": {"a": 9.307, "c": 6.143}, "sites": [["Ag", "6c", 0.0184, 0.3496, 0], ["Ag", "6c", 0.0303, 0.6963, 0.2159], ["C", "2a", 0, 0, 0.1226], ["C", "2b", "1/3", "2/3", 0.2789], ["C", "2b", "1/3", "2/3", 0.767], ["O", "6c", 0.0765, 0.1593, 0.6232], ["O", "6c", 0.1741, 0.5797, 0.2785], ["O", "6c", 0.2376, 0.5076, 0.7654]], "relaxed_in": "r²SCAN", "starting_structure": "a calculated one from the Materials Project"}, "ground_state": {"method": "r²SCAN", "program": "dft", "energy_above_hull_meV_per_atom": 28, "magnetic_order": "none"}, "notes_on_the_results": {"notes": ["Without the coupling, neither edge is a threefold level that lies clear of the other bands, so no split-off energy is given.", "Spins at the valence edge: the band's two branches lie within 1 meV of each other. Near Γ they have no splitting that is linear in k, or one with a coefficient under 0.05 eV Å.", "Spins at the conduction edge: the band's two branches lie within 1 meV of each other. Near Γ they have no splitting that is linear in k, or one with a coefficient under 0.05 eV Å.", "The remaining notes are on the crystal's structure and ground state.", "The crystal lies 28 meV per atom above another structure of this formula, a measured one (COD 1007035) in space group P2_1/m."]}, "run_times": {"this_property": ["r²SCAN+SOC single point with band energies (36 atoms, 24 k-points, with a search for the band edges over many further k-points): 1.8 min on 16 vCPUs (AMD EPYC)."]}}